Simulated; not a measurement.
{"material": "amorphous SiO₂/largely crystalline HfO₂ with an oxide layer of 75% Lu and 25% Zr", "family": "dipole layers between amorphous silica and largely crystalline hafnia", "design": {"dopant": "Lu", "codopant": "Zr", "share": 25}, "added_cations_1e14_per_cm2": {"Lu": 5.44, "Zr": 1.81}, "method": "Learned potentials made this structure. NEP89 quenched the two films, and PET-MAD relaxed them, and then, with every mass set to 25 u, melted the middle of the stack at 5000 K, held it at 3200 K for 4.5 ps, cooled it to 1400 K in 9 ps and then to 100 K, and relaxed it. r²SCAN at 500 eV (PAW, Γ point, dipole correction) then relaxed it for up to 12 steps, towards 0.12 eV/Å. Atoms tagged 0 stayed where the potentials put them, and those tagged 2 moved as one body. The undoped stacks' and crystalline oxides' values were calculated beforehand in the DFT code, with the same PAW files. A threshold shift is the vacuum step of a blank, which is the same stack with a layer of HfO₂, less this stack's.", "check_against_measurements": "This method missed its check: for six elements, differences between mean shifts were 0.32 V off, where 0.25 was allowed and predicting no change gives 0.44. That supports a large change's direction, and not its size. The other quantities are unchecked. No measured shift was compared for Lu. No measured shift was compared for Zr.", "limits": "There is no silicon channel, gate metal or fixed charge, and the layer was put at the interface by hand. The potentials have no explicit long-range electrostatics. PET-MAD's energies favour large dipoles more than r²SCAN's do, so it probably exaggerates differences between layers. The slab's free faces can set its gap. The melt's height is fixed by an assumed volume for each oxide, which the added thickness mostly repeats.", "note": "This is one small glass. Its step scatters from glass to glass by 0.6 to 1.2 V, depending on the layer, so only the mean of many is a prediction. A state's shares are as the DFT code divides it among the atoms, and another division would give other shares.", "zero_of_the_shifts": "The blank only adds HfO₂ to HfO₂, which should shift nothing, yet its vacuum step lies 0.26 ± 0.05 V from that of the stack with no layer, for an unknown cause. So the zero of these shifts is unsure by about that much, and those from the blank were mostly more negative than the measured ones. This layer's mean shift is negative from the blank and positive from the stack with no layer, so the calculation doesn't show which way it moves a threshold.", "threshold_shift_of_all_cells_V": {"mean": -0.255, "standard_error": 0.071, "cells": 127, "mean_from_the_stack_with_no_layer": 0.009}, "r2SCAN": {"vacuum_step_hafnia_less_silica_eV": -0.653, "slab_gap_eV": 4.094, "highest_filled_state_shares": {"O": 0.95, "Si": 0.0, "Hf": 0.05, "Lu": 0.0, "Zr": 0.0}, "lowest_empty_state_shares": {"O": 0.5, "Si": 0.04, "Hf": 0.22, "Lu": 0.1, "Zr": 0.15}, "threshold_shift_V": -0.686, "largest_force_left_eV_per_angstrom": 0.104, "dopants": {"Lu": {"effective_coordination_number": 4.84, "oxygen_bond_angstrom": 2.177, "share_of_its_oxygens_on_Si": 0.54, "share_of_its_oxygens_on_Hf": 0.62}, "Zr": {"effective_coordination_number": 5.56, "oxygen_bond_angstrom": 2.099, "share_of_its_oxygens_on_Si": 0.5, "share_of_its_oxygens_on_Hf": 0.6}}, "Si_O_Si_bridges": 37, "oxygens_on_one_Si": 23, "O_O_bonds": 0}, "structure_from_the_learned_potentials": {"cell_angstrom": [10.5, 10.5, 30.0], "elements": "O Si O O O O Si O O O Si O O O Si O O Si O Si O Si O O O Si O Si Si O Si Si O O O O Si O O O O O Si O O O O O Si Si Si Si O O O O O O O O Si O O Si Si Si O O Si O Si O Hf O O O Hf Hf Hf O O O Hf Hf O O O Hf Hf O O Hf O O O O Hf O O Hf Hf Hf O O O O O O Hf O Hf O O O O O Hf O Hf Hf O Hf O Hf O O O O O O Hf O Hf O O O O O Hf Hf O O O O Lu Lu O Zr O Lu O O O O O Zr Lu O O O O Lu Lu O O", "tags": "101011110110010110111010100010111101110000100001001010100100000101101100222222211122122112121111122112221122211121212121212121212211221212111211111111111111111111111", "positions_angstrom": [[7.368, 2.5, 16.088], [9.276, 6.598, 9.21], [1.545, 10.157, 10.899], [2.996, 5.014, 5.493], [8.726, 1.517, 11.36], [8.633, 8.659, 11.806], [10.05, 3.827, 14.793], [0.144, 7.364, 12.548], [1.563, 6.036, 7.224], [0.882, 5.053, 11.526], [9.887, 2.186, 12.304], [9.256, 2.443, 7.778], [2.486, 1.594, 9.218], [5.411, 8.4, 18.832], [8.118, 1.306, 7.667], [6.75, 10.129, 11.035], [4.897, 1.386, 13.663], [5.619, 5.34, 8.764], [3.781, 0.97, 11.386], [2.812, 0.363, 10.237], [0.924, 4.648, 14.644], [3.418, 9.474, 7.747], [2.847, 4.025, 10.323], [8.483, 7.932, 8.692], [9.922, 7.666, 15.713], [4.455, 5.193, 6.196], [5.246, 6.572, 5.834], [1.819, 4.564, 6.561], [0.908, 8.329, 15.55], [4.248, 5.209, 7.854], [4.817, 1.924, 12.157], [1.226, 3.836, 10.564], [5.276, 5.116, 10.322], [9.451, 3.393, 13.305], [0.328, 7.123, 9.157], [8.21, 6.821, 13.534], [6.983, 8.95, 12.13], [4.337, 3.49, 12.349], [0.644, 3.569, 9.065], [4.739, 2.2, 7.91], [10.146, 8.079, 6.782], [4.772, 8.794, 7.171], [9.074, 7.074, 12.19], [6.522, 4.073, 8.245], [7.016, 1.912, 6.633], [3.622, 9.763, 9.35], [6.17, 6.789, 8.292], [6.191, 2.118, 11.329], [5.922, 2.996, 7.154], [5.887, 7.631, 6.919], [7.277, 1.123, 10.684], [8.675, 8.676, 7.266], [10.339, 0.934, 13.263], [8.685, 10.321, 7.315], [0.684, 2.519, 11.405], [0.257, 4.085, 6.458], [2.465, 3.141, 7.082], [9.055, 10.272, 15.768], [2.119, 8.528, 7.6], [7.323, 1.287, 9.081], [10.026, 3.853, 7.911], [3.101, 0.407, 7.014], [5.366, 3.873, 5.894], [5.701, 9.829, 19.553], [0.922, 7.451, 7.663], [7.273, 4.105, 15.784], [7.046, 9.617, 13.628], [9.201, 5.213, 8.311], [4.006, 4.662, 11.231], [8.843, 6.287, 10.769], [3.167, 1.871, 7.762], [7.318, 8.254, 6.428], [9.778, 2.397, 22.977], [8.423, 9.401, 24.438], [3.172, 5.897, 24.448], [8.422, 5.896, 24.439], [9.79, 5.896, 22.97], [7.121, 4.144, 24.077], [9.79, 9.398, 22.969], [9.667, 6.007, 20.888], [4.274, 0.198, 18.854], [6.674, 9.678, 16.306], [1.876, 7.646, 24.077], [7.127, 7.647, 24.069], [4.907, 4.035, 19.08], [8.364, 0.661, 22.487], [5.973, 2.399, 24.505], [0.337, 0.67, 15.243], [8.323, 7.656, 20.393], [3.114, 4.139, 22.496], [8.862, 4.693, 15.605], [1.868, 0.649, 24.085], [0.742, 5.925, 17.315], [9.256, 0.511, 18.486], [7.088, 6.274, 19.798], [5.705, 7.673, 14.818], [8.272, 0.9, 20.288], [0.72, 2.397, 24.507], [5.643, 4.144, 22.693], [5.413, 6.154, 13.644], [3.396, 4.112, 20.303], [4.538, 5.897, 22.975], [0.394, 4.144, 22.694], [5.982, 5.902, 24.497], [1.702, 0.709, 18.758], [3.845, 2.234, 20.832], [3.126, 7.649, 22.493], [5.642, 0.651, 22.693], [4.526, 2.398, 22.984], [1.495, 4.255, 19.769], [3.139, 0.261, 17.125], [2.977, 3.71, 16.798], [5.983, 9.395, 24.499], [3.851, 5.445, 14.8], [5.653, 7.648, 22.681], [9.708, 9.56, 20.722], [7.121, 0.65, 24.076], [4.159, 5.866, 20.894], [4.537, 9.399, 22.977], [0.279, 9.58, 18.97], [3.164, 2.4, 24.465], [6.792, 4.406, 19.095], [8.365, 4.138, 22.488], [10.103, 4.167, 20.177], [0.731, 5.9, 24.501], [4.537, 9.565, 20.857], [3.172, 9.4, 24.449], [7.518, 2.728, 19.882], [0.394, 0.651, 22.694], [3.113, 0.661, 22.498], [2.532, 5.566, 16.527], [2.259, 1.224, 15.503], [1.869, 4.144, 24.084], [8.414, 2.399, 24.456], [9.538, 7.86, 18.683], [0.405, 7.648, 22.684], [3.6, 6.589, 17.893], [8.378, 7.649, 22.483], [2.966, 0.447, 20.352], [9.352, 6.257, 17.332], [9.04, 4.654, 18.562], [0.73, 9.394, 24.5], [9.85, 2.263, 20.85], [7.107, 9.431, 20.479], [3.634, 7.619, 19.919], [5.191, 10.089, 14.838], [1.951, 9.005, 19.963], [7.706, 0.744, 17.029], [0.881, 9.366, 14.267], [3.866, 2.808, 15.212], [3.729, 5.926, 12.221], [10.221, 2.481, 15.652], [6.029, 7.667, 12.136], [3.906, 9.149, 16.323], [4.72, 1.216, 16.294], [7.999, 8.382, 15.149], [5.342, 7.512, 16.958], [7.587, 7.221, 16.682], [6.672, 0.509, 18.811], [6.681, 4.809, 17.112], [1.095, 9.451, 16.796], [1.726, 5.995, 13.207], [0.193, 9.525, 12.226], [1.983, 7.212, 15.177], [6.408, 4.558, 14.487]]}, "structure_after_r2SCAN": {"cell_angstrom": [10.5, 10.5, 30.0], "elements": "O Si O O O O Si O O O Si O O O Si O O Si O Si O Si O O O Si O Si Si O Si Si O O O O Si O O O O O Si O O O O O Si Si Si Si O O O O O O O O Si O O Si Si Si O O Si O Si O Hf O O O Hf Hf Hf O O O Hf Hf O O O Hf Hf O O Hf O O O O Hf O O Hf Hf Hf O O O O O O Hf O Hf O O O O O Hf O Hf Hf O Hf O Hf O O O O O O Hf O Hf O O O O O Hf Hf O O O O Lu Lu O Zr O Lu O O O O O Zr Lu O O O O Lu Lu O O", "tags": "101011110110010110111010100010111101110000100001001010100100000101101100222222211122122112121111122112221122211121212121212121212211221212111211111111111111111111111", "positions_angstrom": [[7.411, 2.552, 15.902], [9.276, 6.598, 9.21], [1.583, 10.179, 10.915], [2.996, 5.014, 5.493], [8.771, 1.533, 11.303], [8.606, 8.671, 11.687], [10.094, 3.868, 14.692], [0.106, 7.408, 12.483], [1.563, 6.036, 7.224], [0.888, 5.113, 11.445], [9.918, 2.222, 12.252], [9.256, 2.443, 7.778], [2.486, 1.594, 9.218], [5.458, 8.398, 18.679], [8.118, 1.306, 7.667], [6.718, 10.2, 11.004], [4.964, 1.43, 13.6], [5.619, 5.34, 8.764], [3.845, 1.002, 11.338], [2.842, 0.377, 10.236], [0.973, 4.674, 14.511], [3.418, 9.474, 7.747], [2.867, 4.065, 10.269], [8.483, 7.932, 8.692], [9.933, 7.69, 15.572], [4.455, 5.193, 6.196], [5.246, 6.572, 5.834], [1.819, 4.564, 6.561], [0.912, 8.359, 15.426], [4.248, 5.209, 7.854], [4.856, 1.977, 12.108], [1.254, 3.868, 10.536], [5.304, 5.123, 10.325], [9.455, 3.436, 13.221], [0.328, 7.123, 9.157], [8.161, 6.874, 13.46], [6.979, 8.996, 12.055], [4.304, 3.516, 12.318], [0.644, 3.569, 9.065], [4.739, 2.2, 7.91], [10.146, 8.079, 6.782], [4.772, 8.794, 7.171], [9.043, 7.1, 12.135], [6.522, 4.073, 8.245], [7.016, 1.912, 6.633], [3.622, 9.763, 9.35], [6.17, 6.789, 8.292], [6.24, 2.216, 11.306], [5.922, 2.996, 7.154], [5.887, 7.631, 6.919], [7.293, 1.176, 10.678], [8.675, 8.676, 7.266], [10.36, 0.981, 13.212], [8.685, 10.321, 7.315], [0.742, 2.558, 11.394], [0.257, 4.085, 6.458], [2.465, 3.141, 7.082], [9.098, 10.315, 15.663], [2.119, 8.528, 7.6], [7.323, 1.287, 9.081], [10.026, 3.853, 7.911], [3.101, 0.407, 7.014], [5.366, 3.873, 5.894], [5.779, 9.827, 19.389], [0.922, 7.451, 7.663], [7.326, 4.152, 15.611], [7.089, 9.669, 13.538], [9.201, 5.213, 8.311], [4.004, 4.695, 11.205], [8.81, 6.266, 10.744], [3.167, 1.871, 7.762], [7.318, 8.254, 6.428], [9.875, 2.405, 22.802], [8.52, 9.409, 24.262], [3.269, 5.905, 24.272], [8.519, 5.904, 24.264], [9.887, 5.904, 22.795], [7.218, 4.152, 23.901], [9.887, 9.406, 22.793], [9.763, 6.015, 20.707], [4.34, 0.187, 18.7], [6.734, 9.762, 16.209], [1.973, 7.654, 23.902], [7.224, 7.655, 23.893], [4.994, 4.041, 18.89], [8.461, 0.669, 22.312], [6.07, 2.407, 24.33], [0.385, 0.714, 15.178], [8.41, 7.666, 20.232], [3.211, 4.147, 22.321], [8.913, 4.754, 15.47], [1.965, 0.657, 23.909], [0.758, 5.979, 17.164], [9.328, 0.533, 18.343], [7.2, 6.279, 19.603], [5.765, 7.742, 14.73], [8.35, 0.91, 20.143], [0.817, 2.405, 24.331], [5.74, 4.152, 22.517], [5.471, 6.229, 13.555], [3.478, 4.127, 20.114], [4.635, 5.905, 22.799], [0.491, 4.152, 22.519], [6.079, 5.91, 24.322], [1.769, 0.748, 18.619], [3.939, 2.256, 20.648], [3.224, 7.657, 22.318], [5.739, 0.659, 22.517], [4.623, 2.406, 22.808], [1.57, 4.272, 19.589], [3.189, 0.278, 17.004], [2.946, 3.741, 16.689], [6.08, 9.404, 24.323], [3.966, 5.541, 14.779], [5.75, 7.657, 22.505], [9.784, 9.578, 20.573], [7.218, 0.658, 23.9], [4.25, 5.866, 20.721], [4.634, 9.407, 22.801], [0.346, 9.602, 18.833], [3.261, 2.408, 24.29], [6.876, 4.41, 18.914], [8.462, 4.146, 22.313], [10.181, 4.17, 20.004], [0.828, 5.908, 24.326], [4.622, 9.584, 20.694], [3.269, 9.408, 24.273], [7.601, 2.74, 19.702], [0.491, 0.659, 22.518], [3.21, 0.669, 22.322], [2.547, 5.601, 16.423], [2.308, 1.246, 15.378], [1.966, 4.152, 23.908], [8.512, 2.407, 24.281], [9.62, 7.888, 18.538], [0.502, 7.656, 22.509], [3.599, 6.594, 17.808], [8.475, 7.657, 22.308], [3.048, 0.481, 20.197], [9.373, 6.291, 17.215], [9.109, 4.639, 18.382], [0.827, 9.402, 24.324], [9.93, 2.263, 20.678], [7.188, 9.416, 20.3], [3.678, 7.647, 19.816], [5.244, 10.123, 14.764], [2.015, 9.044, 19.825], [7.77, 0.824, 16.913], [0.889, 9.411, 14.163], [3.913, 2.859, 15.132], [3.731, 5.97, 12.168], [10.272, 2.532, 15.565], [5.996, 7.737, 12.038], [3.948, 9.164, 16.21], [4.756, 1.264, 16.213], [8.024, 8.453, 15.089], [5.352, 7.452, 16.843], [7.612, 7.285, 16.604], [6.726, 0.535, 18.68], [6.722, 4.86, 16.932], [1.12, 9.461, 16.679], [1.728, 6.079, 13.115], [0.146, 9.578, 12.162], [1.994, 7.251, 15.047], [6.48, 4.608, 14.306]]}, "run_times": ["melt and quench of 2 cells with the learned potential PET-MAD, 64 runs (165 atoms): 2,137 to 4,841 s each on 4 vCPUs (AMD EPYC, Intel Xeon).", "r²SCAN relaxation, 127 runs (165 atoms): 140 to 736 s each on 16 vCPUs (AMD EPYC, Intel Xeon).", "HSE06 single point, 4 runs (165 atoms): 404 to 910 s each on 16 vCPUs (AMD EPYC, Intel Xeon)."]}